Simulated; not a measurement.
{"material": "amorphous Al₇₆Zr₁₈Si₆ oxide", "nominal_atomic_percent": {"Al": 29.01, "O": 61.83, "Si": 2.29, "Zr": 6.87}, "how_its_cells_were_made": "The learned potential PET-MAD-S 1.6 cooled 6 melts of about 99 atoms (starting temperature 2900 to 3300 K) at 65 to 73 K/ps, with its pressure corrected to DFT's, to 45% of their starting temperature, and then to 300 K in a few ps. VASP, in r²SCAN+rVV10 without spin, then relaxed each glass's atoms and volume at 0 K. Springs kept the hot anions from pairing. So fast a quench leaves more disorder than a real glass has, and the composition may really crystallise or unmix.", "cell": "Number 2 of 6. One cell's values scatter about the glass's.", "atoms_in_the_cell": {"Al": 28, "O": 60, "Si": 2, "Zr": 7}, "structure": {"method": "A learned potential's quench, last relaxed in r²SCAN+rVV10 by our DFT code.", "cubic_cell_side_angstrom": 10.331, "positions_angstrom": {"Al": [[3.12, 9.25, 2.97], [1.84, 1.92, 8.97], [9.48, 5.79, 3.45], [1.93, 6.21, 2.32], [2.5, 9.33, 10.33], [3.56, 9.42, 5.63], [0.1, 3.22, 4.97], [8.49, 7.23, 1.43], [8.8, 9.11, 3.88], [0.47, 3.4, 1.82], [0.57, 7.13, 9.64], [4.9, 4.21, 1.69], [8.12, 2.15, 6.48], [7.9, 4.32, 0.93], [0.49, 0.11, 2.08], [0.77, 0.56, 5.07], [5.83, 1.93, 0.12], [7.04, 4.21, 8.69], [2.87, 1.85, 1.13], [7.69, 9.98, 1.08], [9.69, 2.74, 9.19], [4.64, 8.29, 8.33], [1.59, 6.68, 5.39], [2.56, 4.85, 0.09], [6.85, 0.07, 8.38], [9.8, 9.85, 9.5], [8.45, 5.01, 6.11], [4.54, 7.14, 4.28]], "O": [[3.62, 1.11, 2.68], [2.63, 5.03, 8.62], [7.48, 9.79, 2.96], [4.17, 5.5, 0.73], [5.45, 3.77, 8.06], [1.58, 2.23, 4.82], [7.3, 5.55, 9.98], [4.46, 2.74, 0.85], [9.16, 7.65, 2.99], [6.94, 0.93, 6.86], [2.24, 9.83, 4.46], [3.23, 7.32, 2.83], [1.13, 1.75, 1.93], [2.09, 3.1, 10.32], [0.25, 7.42, 6.15], [2.73, 0.71, 10.1], [4.21, 4.17, 3.31], [3.14, 7.51, 5.5], [5.89, 2.24, 3.86], [4.29, 0.86, 5.35], [5.69, 6.65, 2.95], [0.91, 6.26, 3.78], [4.75, 8.97, 4.32], [3.83, 8.27, 9.91], [9.53, 3.43, 0.51], [4.01, 9.51, 7.3], [7.41, 3.58, 5.74], [1.61, 6.45, 0.55], [0.53, 10.01, 6.56], [9.26, 7.41, 10.21], [6.6, 4.24, 2.18], [4.59, 9.27, 1.88], [9.16, 8.69, 8.07], [2.12, 5.2, 6.31], [10.14, 10.27, 3.68], [5.18, 5.84, 5.36], [8.57, 8.95, 5.57], [5.06, 6.61, 8.1], [8.37, 3.03, 8.06], [4.49, 3.43, 5.81], [8.85, 5.56, 1.79], [8.04, 0.1, 9.63], [6.4, 0.83, 1.32], [1.86, 9.38, 1.7], [7.06, 8.15, 0.81], [1.03, 8.84, 9.47], [9.55, 1.81, 5.55], [6.38, 8.72, 8.42], [7.02, 3.16, 10.18], [9.52, 9.9, 1.05], [0.27, 5.96, 8.4], [7.7, 5.65, 7.54], [2.96, 1.97, 7.66], [8.09, 5.64, 4.53], [10.13, 4.52, 6.15], [1.89, 4.49, 1.93], [10.01, 3.88, 3.38], [5.51, 1.03, 9.0], [0.74, 3.33, 8.2], [0.17, 1.16, 9.2]], "Si": [[9.83, 8.78, 6.55], [1.17, 4.83, 7.66]], "Zr": [[7.7, 7.21, 8.81], [5.66, 0.38, 3.25], [6.2, 4.38, 4.24], [4.77, 1.78, 7.16], [3.56, 2.48, 4.29], [5.05, 7.44, 1.28], [4.22, 5.14, 7.12]]}}, "density": {"method": "The volume that VASP's r²SCAN+rVV10 gave after the learned potential's quench.", "known_error": "It was 4% from the measured density (root mean square) in 45 oxide glasses and dense films.", "g_per_cm3": 3.63}, "thermal_conductivity": {"method": "Calculated by the harmonic theory of Allen and Feldman, in r²SCAN+rVV10 without spin, by our plane-wave PAW DFT code. That relaxed the cell's atoms again at its volume, to 0.003 eV/Å, and found its force constants by perturbation theory, at 500 eV and Γ. They were interpolated to 4×4×4 wavevectors, with the long-ranged forces of the Born charges. A mode's diffusivity sums its couplings to the others by the heat flux, and we gave that sum's delta function a Gaussian's standard deviation of 1.5 meV, which is four spacings of the lower half of the modes. The modes have Bose–Einstein statistics, and the structure is frozen at every temperature. Anharmonicity, the long free paths of sound waves, any electrons' heat and a film's interfaces are left out.", "known_error": "It usually reads low, and it failed its check on films. For about 55 bulk oxide glasses at room temperature, it gave a median 0.8 of the measured value, and 0.65 to 1.1 for eight in ten. About a quarter of those were measured as diffusivities, which we multiplied by our own heat capacities. For 19 oxide and nitride films the median was 0.8 too, but that range was 0.5 to 1.6, and it predicted the changes between one laboratory's films no better than assuming none. In–Zn and In–Ga–Zn oxides read 0.45 to 0.75, and no oxide of Hf or Zr could be checked. Other temperatures are nearly unchecked, and the cold values can be much lower still, as Si₃N₄'s was at 100 K.", "at_300_k_w_per_m_k": 1.21, "along_x_y_and_z_at_300_k_w_per_m_k": [1.11, 1.26, 1.25], "by_temperature_w_per_m_k": {"100 K": 0.491, "150 K": 0.752, "200 K": 0.951, "250 K": 1.1, "300 K": 1.21, "400 K": 1.35, "500 K": 1.43, "600 K": 1.48}}, "dielectric_response": {"method": "Perturbation theory in r²SCAN+rVV10 by our DFT code, on a shifted 2×2×2 mesh, with the ions' part from the harmonic modes at Γ. One soft mode can dominate that part in a cell.", "known_error": "These weren't themselves checked against measurements. In 356 oxide cells both constants were a median 2% above those of a method in VASP, whose static constant erred by about 25% against measured oxides. That one was 1.6 to 1.8 times too high for five of nine films with much La or Zr, and only 0.4 to 0.6 of the four highest measured constants, those of Nb₂O₅, SrTa₂O₆, LaLuO₃ and a bismuth borate.", "electronic_dielectric_constant": 3.15, "static_dielectric_constant": 10.6, "mean_born_charges_e": {"Al": 2.83, "O": -1.97, "Si": 3.35, "Zr": 4.64}}, "run_times": ["r²SCAN+rVV10 relaxation, perturbation theory with a field and Allen–Feldman sums in our DFT code (97 atoms): 323 s on 16 vCPUs (AMD EPYC)."]}